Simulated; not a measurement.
{"fragment": "CHCHCHCCCHO", "formula": "C6H4O", "face": "Ir(211)", "about": "Part of a network of reactions for the thermal atomic layer deposition of Ir on itself. The slab was cut from the crystal at rev-vdW-DF2's lattice (a = 3.859 Å), and is 8.5 Å thick, with its lowest 50% of atoms held. It has (111) terraces three atoms wide, between (100) steps. In rev-vdW-DF2's tests of this slab with Cl, CO and an adatom, a finer k-mesh than the energies' moved an energy of adsorption by up to 0.008 eV (0.4%), a wider cell (where the site was the same) by 0.009 eV (0.5%), and more held layers by 0.02 eV (1.2%), where the percentages are of those energies' mean size.", "method": "Plane-wave PAW DFT. rev-vdW-DF2 made the structures and vibrations, from starts that learned potentials proposed, and r²SCAN+rVV10, optB88-vdW and RPBE are single points on those structures. optB88-vdW is close kin to rev-vdW-DF2, so their agreement shows little, and RPBE has no dispersion, so it binds large fragments too weakly. A star marks what is adsorbed. Each fragment is alone in its cell on a clean face, where a film that grows is crowded and rough. Energies are electronic, with no zero-point energy unless they say so. The slab is Ir72, with its lowest 36 atoms held, in a cell of 1.09 nm² by 25 Å, with a dipole correction. Its k-mesh is 2×2 shifted for structures and 3×3 shifted for energies, which are extrapolated from a Gaussian smearing of 0.2 eV. Each energy had a search for lower electronic states. rev-vdW-DF2's also tested for a magnet, and the other methods have spin only where it found one. Free molecules and solids were relaxed in rev-vdW-DF2 too, in cells and meshes of their own, and each method has one cutoff for them and the slab. Atoms count as bonded within 1.22 times the sum of their covalent radii plus 0.1 Å, and hollows of different stacking aren't told apart. Wavenumbers are with the slab held still, so by the reduced mass the stretch of a bond to one of its atoms is too low, by up to about half where that atom is much the lighter.", "search": "The learned potential PET-MAD relaxed 112 starts, which were made by docking it at random sites. It then tried 96 changes to the lowest. Another learned potential relaxed 144 more starts. DFT relaxed 5 of the proposed structures.", "known_errors": ["Against 9 binding energies of H, O and small molecules on Ru, Rh and Ir, derived from measurements, the mean absolute error was 0.33 eV (29% of the mean size) in rev-vdW-DF2, 0.49 (43%) in r²SCAN+rVV10, 0.33 (29%) in optB88-vdW and 0.29 (25%) in RPBE. In rev-vdW-DF2, all of them were too strong. RPBE's error is mostly that of NH₃ and two alkanes, which it binds too weakly or not at all. In rev-vdW-DF2, 7 differences between them of over 0.2 eV (0.61 on average) were 25% off, and 100% had the right sign. So rev-vdW-DF2 missed our pass mark (0.2 eV and 25%, with differences under 50% off and 85% right in sign). Trends between faces are barely tested. No measured case had a halogen, a precursor or a large ligand, or was on Mo or a compound.", "A random 75 early fragments were searched again, about three times as hard and from another seed. In rev-vdW-DF2 that found a state over 0.1 eV lower (3% of a mean formation energy) in 6 of them, by at most 0.8 eV. The larger ones among them had had about 50 to 65 starts on PET-MAD, where later ones have 112."], "first_starts_that_became_something_else_on_PET-MAD": {"CHCHCHCCCO* + H*": 3, "CCHCHCCCHO* + H*": 2, "cyclo[CCCH(O)CHCHCH]*": 2, "cyclo[CH(C)CH(CCHO)CH]*": 1, "others": 2}, "formation_energy_eV": {"reaction": "6 CH4(g) + H2O(g) → CHCHCHCCCHO* + 11 H2(g)", "rev-vdW-DF2": 5.67, "r²SCAN+rVV10": 6.26, "optB88-vdW": 5.79, "RPBE": 7.98, "range": "2.31 eV, 36% of their mean size (0.59 eV without RPBE)", "signs": "agree"}, "in_rev-vdW-DF2": {"bonded": "C to 2 Ir (×3); C to 1 Ir (×2); O to 1 Ir", "bonds_to_the_slab_Å": {"C1–Ir(s)": [2.04, 2.23], "C3–Ir(s)": [2.22], "C5–Ir(s)": [2.3], "C7–Ir(s)": [2.02, 2.22], "C8–Ir(s)": [2.12, 2.17], "O11–Ir(s)": [2.11]}, "own_bonds_Å": {"C1–C3": 1.43, "C3–C5": 1.42, "C5–C7": 1.48, "C7–C8": 1.42, "C8–C9": 1.43, "C9–O11": 1.27}, "bader_charge_e": -0.7, "bader_charges_e": {"C1": -0.23, "C3": -0.07, "C5": -0.06, "C7": -0.18, "C8": -0.22, "C9": 0.81, "O11": -1.03}, "work_function_eV": {"clean": 5.53, "with_it": 4.56}, "d_band_centre_of_the_bonded_atoms_when_clean_eV": -2.05, "largest_move_of_a_slab_atom_Å": 0.19, "wavenumbers_cm-1": "114 171 213 262 273 281 314 357 398 420 471 529 577 705 776 804 842 866 895 900 1022 1049 1104 1188 1278 1325 1367 1391 1438 2974 3062 3074 3086", "poses_and_their_eV_above_it_on_the_structures_mesh": [["C to 2 Ir (×3); C to 1 Ir (×2); O to 1 Ir", 0.0], ["C to 2 Ir (×3); O to 1 Ir", 0.01], ["C to 2 Ir (×3); C to 1 Ir (×2); O to 1 Ir", 0.04], ["C to 2 Ir (×2); C to 1 Ir; O to 1 Ir", 0.24], ["C to 2 Ir; C to 1 Ir (×2); O to 1 Ir", 0.51]], "structure_Å": "C1 0.00 0.00 1.36; H2 0.68 0.85 1.49; C3 -1.13 -0.14 2.22; H4 -1.39 0.59 2.99; C5 -1.95 -1.26 1.93; H6 -2.91 -1.41 2.41; C7 -1.38 -2.38 1.15; C8 -0.27 -3.25 1.26; C9 0.65 -3.61 2.30; H10 0.30 -3.82 3.33; O11 1.89 -3.75 2.07; Ir(s) -1.86 0.19 0.15; Ir(s) 0.39 -1.55 0.09; Ir(s) -2.18 -2.50 -0.70; Ir(s) -0.02 -4.20 -0.63; Ir(s) 2.45 -3.38 0.07"}, "run_times": ["a search for a fragment's poses with the learned potential PET-MAD (83 atoms): 651 s on 16 vCPUs (AMD EPYC).", "relaxations with a learned potential, and not DFT (83 atoms): 29 s on one shared H100.", "rev-vdW-DF2 relaxation of a slab, 6 runs (72 to 83 atoms): 37 to 308 s each on 16 vCPUs (AMD EPYC, Intel Xeon).", "rev-vdW-DF2 single point on a slab, with a search for lower electronic states, 4 runs (72 to 83 atoms): 23 to 1,513 s each on 16 vCPUs (AMD EPYC, Intel Xeon).", "r²SCAN+rVV10 single point on a slab, with a search for lower electronic states, 2 runs (72 to 83 atoms): 120 to 406 s each on 16 vCPUs (AMD EPYC, Intel Xeon).", "optB88-vdW single point on a slab, with a search for lower electronic states, 2 runs (72 to 83 atoms): 48 to 73 s each on 16 vCPUs (AMD EPYC, Intel Xeon).", "RPBE single point on a slab, with a search for lower electronic states, 2 runs (72 to 83 atoms): 37 to 43 s each on 16 vCPUs (AMD EPYC).", "rev-vdW-DF2 force constants of an adsorbate by finite differences in the DFT code, 2 runs (83 atoms): 813 to 912 s each on 16 vCPUs (AMD EPYC, Intel Xeon)."]}